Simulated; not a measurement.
{"formula": "Ti2O3", "space_group": "P-1", "property": "a calculation that gave no result", "of": "the formation energy and the cohesive energy", "method": {"name": "the RPA on formation and cohesion, starting from the crystal as relaxed in r²SCAN+U (U = 1.4 eV on Ti)", "program": "VASP 6.6.1", "in_general": "Exact exchange plus correlation in the random-phase approximation (RPA), on r²SCAN's orbitals, for the relaxed crystal, its elements and most free atoms, without vibrations. It takes metals and magnets. In our tests it missed 41 measured formation enthalpies by 0.05 eV per atom on average, and r²SCAN by 0.07. Twelve light insulators' cohesive energies were 0.1 to 0.4 eV per atom below the measurements in Goldzak et al. (2022). VASP gives the exchange and correlation energies. In a second check, our DFT code repeats them for the crystal and most elements, but no free atom. Our own scripts combine and extrapolate runs with several cutoffs, k-meshes, boxes and frozen cores."}, "notes": ["Its times may leave out other runs that it had begun."], "structure": {"cell": {"a": 5.15, "b": 5.218, "c": 5.5, "alpha": 118.08, "beta": 90.31, "gamma": 119.2}, "sites": [["Ti", "2i", 0.1432, 0.2901, 0.4471], ["Ti", "2i", 0.3527, 0.7088, 0.056], ["O", "2i", 0.0566, 0.7962, 0.2407], ["O", "2i", 0.2419, 0.8115, 0.7491], ["O", "2i", 0.4601, 0.5027, 0.2542]], "relaxed_in": "r²SCAN+U (U = 1.4 eV on Ti)", "starting_structure": "a measured one from the Crystallography Open Database"}, "notes_on_the_results": {"notes": ["Started afresh, as the RPA's runs are, r²SCAN didn't reach the state that it was relaxed in. It gave up to 0.5 μB on an atom, and no gap."]}, "run_times": {"this_calculation": ["Choice of k-meshes: 4 s on 4 vCPUs (AMD EPYC).", "VASP, r²SCAN ground state (20 atoms, 4 k-points, spin-polarised): 2.5 min on 16 vCPUs (AMD EPYC).", "Together these used 40 vCPU-minutes."]}}